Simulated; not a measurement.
{"formula": "Ba2Zn4Sn3Ge", "space_group": "P-4m2", "property": "Bader charges", "method": {"name": "r²SCAN, with Bader's analysis of the density", "program": "our DFT code", "known_error": "In our tests on over 100 crystals, our DFT code's and VASP's mean charges of an element differed by 0.01 e in the median, and by about 0.3 e at most, in perchlorates, where our DFT code's match a calculation with all the electrons."}, "notes": ["Sites are numbered by element in the order of the structure's list, and are given only where an element's atoms differ by 0.05 e or more.", "A Bader charge is not an oxidation state: in a salt it's usually smaller, and in an alloy it also counts how the atoms share the space.", "Our own script averages the atoms' charges, and gives any maximum of the density on a bond between two like atoms of a non-metal or metalloid to those atoms.", "Electrons between the atoms, as in an electride, count as an atom's unless the density has a maximum there.", "The values leave out spin–orbit coupling."], "values": {"mean_charges_e": {"Ba": 1.25, "Zn": -0.05, "Sn": -0.57, "Ge": -0.58}, "charges_of_unlike_sites_e": {"Zn1": -0.03, "Zn2": -0.03, "Zn3": -0.08, "Sn1": -0.34, "Sn2": -0.68}, "mean_basin_volumes_Å3": {"Ba": 27.1, "Zn": 19.0, "Sn": 30.1, "Ge": 26.1}}, "structure": {"cell": {"a": 4.698, "c": 11.174}, "sites": [["Ba", "2g", 0, 0.5, 0.2495], ["Zn", "1a", 0, 0, 0], ["Zn", "1b", 0.5, 0.5, 0], ["Zn", "2g", 0, 0.5, 0.6266], ["Sn", "1c", 0.5, 0.5, 0.5], ["Sn", "2g", 0, 0.5, 0.8687], ["Ge", "1d", 0, 0, 0.5]], "relaxed_in": "r²SCAN", "starting_structure": "a calculated one from the Alexandria database"}, "ground_state": {"method": "r²SCAN", "program": "our DFT code", "energy_above_hull_meV_per_atom": 18, "magnetic_order": "none"}, "run_times": {"this_property": ["Our DFT code, r²SCAN single point with Bader charges (10 atoms, 384 k-points): 45 s on 4 vCPUs (AMD EPYC)."]}}